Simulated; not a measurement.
{"formula": "Ba3MnTi2O9", "space_group": "P6_3mc", "property": "effective masses", "method": {"name": "r²SCAN+U without spin–orbit coupling or phonons, as the bare bands' conductivity masses, averaged over each edge's carriers at 300 K", "program": "The DFT code and BoltzTraP2 26.3.1"}, "notes": ["A carrier's mass is the harmonic mean over directions.", "The distance to the next band is the least at one k-point, among the states within 0.1 eV of the edge.", "The masses are averaged over magnetic domains.", "The moments are held in their order, which a real crystal may have lost at 300 K. Another order, even of nearly the same energy, can halve or double a heavy mass.", "These masses can depend strongly on the U, and with the same U two codes differed by a quarter in one of our tests. Real carriers in such a crystal may hop as small polarons, which are left out.", "The remaining notes are on the crystal's structure and ground state.", "In our tests on oxides, the gap in r²SCAN with a U missed measured ones by 0.5 eV on average, and was about as often too wide as too narrow.", "r²SCAN+U can choose the wrong magnetic order, or give one to a crystal that really has none."], "caution": "Some of these results are doubtful; see the notes after them.", "values": {"electron_mass_mₑ": 14, "electron_masses_by_direction_mₑ": {"in the ab plane": 11, "along c": 46}, "electron_density_of_states_mass_mₑ": 14, "effective_density_of_conduction_states_at_300_K_per_cm3": 1.3e+21, "distance_to_the_next_conduction_band_of_its_spin_eV": 0.0, "hole_mass_mₑ": 2.5, "hole_masses_by_direction_mₑ": {"in the ab plane": 2.3, "along c": 3.0}, "hole_density_of_states_mass_mₑ": 2.3, "effective_density_of_valence_states_at_300_K_per_cm3": 8.5e+19, "distance_to_the_next_valence_band_of_its_spin_eV": 0.0}, "structure": {"cell": {"a": 5.696, "c": 13.942}, "sites": [["Ba", "2a", 0, 0, 0], ["Ba", "2b", "1/3", "2/3", 0.1533], ["Ba", "2b", "1/3", "2/3", 0.8403], ["Mn", "2b", "1/3", "2/3", 0.5918], ["Ti", "2a", 0, 0, 0.2439], ["Ti", "2b", "1/3", "2/3", 0.4009], ["O", "6c", 0.1661, 0.8339, 0.3345], ["O", "6c", 0.1662, 0.8338, 0.6725], ["O", "6c", 0.48, 0.52, 0.5068]], "relaxed_in": "r²SCAN+U (U = 1.7 eV on Mn and 1.4 eV on Ti)", "starting_structure": "a calculated one from the Open Quantum Materials Database"}, "ground_state": {"method": "r²SCAN+U", "program": "dft", "energy_above_hull_meV_per_atom": 2, "magnetic_order": "antiferromagnetic"}, "notes_on_the_results": {"notes": ["The magnetic cell is twice as large as the crystal's primitive cell. That folds the bands, so the next band can be the same one, brought from another wavevector."], "on_the_method": {"known_error": "We have no test on magnets or on bands as narrow as its electrons', whose masses depend strongly on the functional and the U, and whose real carriers often hop as small polarons."}}, "run_times": {"this_property": ["r²SCAN+U single point with band energies, 8 runs (60 atoms, 72 k-points, spin-polarised): from 1.9 min (bands at 1 k-point) to 8.4 min (bands at 160 k-points) on 16 vCPUs (AMD EPYC), summing to 49 min.", "BoltzTraP2, band interpolation and Boltzmann transport (60 atoms, 42 bands, 183 irreducible k-points): 6 s on 4 vCPUs (Intel Xeon).", "Together these used 13 vCPU-hours."]}}